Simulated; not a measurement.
{"formula": "V5As3", "space_group": "I4/mcm", "property": "surface energy and work function", "of": {"face": "(1 1 0)", "termination": "half a plane of As, with 2 V at 0.99 Å beneath it as cut"}, "method": {"name": "r²SCAN on a slab", "program": "dft", "known_error": "In our r²SCAN tests on four faces of Fe and Ni, work functions were 0.25 to 1.0 eV too low, and Fe's mean surface energy matched measurement; other magnets' are untested."}, "notes": ["The slab was started in the crystal's magnetic order, and no other was tried at the face.", "The surface stress is rough: in our test on one face of a metal, it went from 0.8 to 1.9 N/m with the mesh and the thickness.", "The moments are sizes, for each element's outermost atoms, however deep those lie. Each is within a sphere whose radius is about 0.4 of its atom's shortest bond, so a change in that bond at the face changes the value by that alone.", "The cut leaves half of one plane on each side, and a face that ends in a whole plane can have very different values.", "The cut breaks 36.4 V–As (2.52 to 2.60 Å), 24.2 V–V (3.15 to 3.24 Å) and 6.1 As–As (2.45 Å) bonds per nm², for the two new faces together.", "The slab is bare and stoichiometric. A learned potential (PET-OMat) chose its cut and starting positions, from which r²SCAN relaxed it. A reconstruction may have been missed, and no other thickness was tried.", "The remaining notes are on the crystal's structure and ground state.", "A real form can lie above another if it is made at high pressure or temperature. DFT can also misrank two forms, as r²SCAN puts rutile above anatase, and hcp Co above bcc.", "r²SCAN can give a metal moments that are too large, or that the real one lacks, and can choose the wrong order."], "caution": "The crystal's structure or ground state is in some doubt; see the notes after the results.", "structure": {"cell": {"a": 9.513, "c": 4.906}, "sites": [["V", "4b", 0, 0.5, 0.25], ["V", "16k", 0.0801, 0.2272, 0], ["As", "4a", 0, 0, 0.25], ["As", "8h", 0.1625, 0.6625, 0]], "relaxed_in": "r²SCAN", "starting_structure": "a calculated one from the Materials Project", "slab": {"atoms": 64, "thickness_A": 13.5, "surface_cell": {"a": 4.91, "b": 13.45, "gamma": 90.0}}}, "values": {"surface_energy_J_per_m2": 1.08, "work_function_eV": 4.64, "tensile_surface_stress_averaged_over_directions_N_per_m": 2.3, "outer_atoms_move_out_from_slab_middle_A": {"As": -0.1}, "moment_within_spheres_of_topmost_atoms_μB": {"V": 1.65}, "their_moment_within_spheres_in_the_crystal_μB": {"V": 1.11}}, "ground_state": {"method": "r²SCAN", "program": "dft", "energy_above_hull_meV_per_atom": 99, "magnetic_order": "antiferromagnetic"}, "notes_on_the_results": {"notes": ["The remaining notes are on the crystal's structure and ground state.", "Another structure of this formula, one from the Materials Project in space group Pnma, lies 74 meV per atom below the crystal."]}, "run_times": {"this_property": ["The learned potential PET-OMat, first guess at the structure, which DFT may not use (16 atoms): 8 s on 4 vCPUs (Intel Xeon).", "The learned potential PET-OMat, screening and relaxations of candidate slabs, 3 runs (at most 96 atoms): from 56 s (1 face) to 4.2 min (12 faces) on 16 vCPUs, summing to 6.2 min.", "r²SCAN relaxation in a fixed cell, 3 runs (spin-polarised, cell with vacuum): from 2.8 min (48 atoms, 32 k-points, 7 steps) to 4.2 min (64 atoms, 24 k-points, 8 steps) on 16 vCPUs, summing to 9.9 min.", "r²SCAN single point, 6 runs (spin-polarised): from 97 s (16 atoms, 1,008 k-points) to 6.5 min (32 atoms, 600 k-points) on 16 vCPUs, summing to 22 min.", "Together these used 10 vCPU-hours.", "These runs were for 3 cuts of its faces together."]}}